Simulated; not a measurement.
{"formula": "Mg2ZnS3", "space_group": "Cc", "property": "dielectric response", "method": {"name": "r²SCAN perturbation theory, at 0 K", "program": "dft", "known_error": "In our tests against measurements, in r²SCAN, electronic permittivities of main-group and closed-shell compounds were typically 4% too high (65 crystals), and static ones under 20 were 4% off (85, mostly measured at room temperature)."}, "notes": ["The indices and the reflectance, at normal incidence, hold well below the gap and above the vibrations, and the polarisability is by Clausius and Mossotti's relation. A single permittivity is a mean over directions, and the single index and the reflectance follow from the mean electronic permittivity. The principal indices are listed lowest first, and the birefringence is their spread.", "Tensors have x along a and y in the plane of a and b, and a Born tensor is that of the atom at its site's listed position, with a row for each direction of the field. An element's sites are numbered in the structure's order.", "The listed frequencies are harmonic, at Γ and transverse, with each degenerate set given once. Stability away from Γ wasn't calculated.", "The static permittivity is for a cell that keeps its shape, so it leaves out any part from a piezoelectric strain.", "The remaining notes are on the crystal's structure and ground state.", "The gap in r²SCAN is typically 20 to 30% too narrow, by our tests."], "values": {"static_permittivity": 6.98, "electronic_permittivity": 4.24, "ionic_permittivity": 2.74, "refractive_index": 2.06, "principal_refractive_indices": [2.057, 2.057, 2.066], "birefringence": 0.01, "reflectance_below_the_gap": 0.12, "electronic_polarisability_Å3_per_formula_unit": 16.1, "static_permittivity_tensor": [[6.97, 0, -0.02], [0, 6.95, 0], [-0.02, 0, 7.03]], "electronic_permittivity_tensor": [[4.24, 0, -0.02], [0, 4.23, 0], [-0.02, 0, 4.26]], "born_charges_e": [{"site": "Mg1", "mean": 1.92, "tensor": [[1.91, 0.11, 0.12], [-0.12, 1.96, 0], [0.12, 0, 1.9]]}, {"site": "Mg2", "mean": 1.92, "tensor": [[1.94, 0.1, -0.06], [-0.13, 1.92, -0.1], [-0.06, 0.09, 1.89]]}, {"site": "Zn", "mean": 1.95, "tensor": [[1.94, -0.01, -0.06], [-0.01, 1.9, -0.08], [-0.06, 0.09, 2.0]]}, {"site": "S1", "mean": -1.92, "tensor": [[-2.04, 0.05, -0.08], [0.01, -1.88, -0.01], [-0.1, 0, -1.86]]}, {"site": "S2", "mean": -1.93, "tensor": [[-1.9, 0.12, 0.06], [0.09, -2.02, -0.08], [0.06, -0.03, -1.86]]}, {"site": "S3", "mean": -1.94, "tensor": [[-1.85, 0.07, 0.03], [0.08, -1.89, -0.06], [0.04, -0.02, -2.08]]}], "infrared_active_frequencies_cm-1": [78, 79, 100, 106, 112, 122, 143, 147, 159, 160, 229, 231, 243, 244, 266, 282, 282, 284, 292, 296, 303, 328, 330, 333, 334, 340, 341, 345, 346, 349, 352, 353, 356], "permittivity_that_each_adds": [0.0, 0.0, 0.0, 0.02, 0.02, 0.0, 0.04, 0.01, 0.02, 0.0, 0.01, 0.1, 0.04, 0.0, 0.1, 0.15, 0.07, 0.22, 0.07, 0.08, 0.02, 0.42, 0.06, 0.16, 0.04, 0.16, 0.25, 0.43, 0.0, 0.07, 0.06, 0.07, 0.05], "other_optical_frequencies_cm-1": [], "highest_polar_longitudinal_frequency_cm-1": 418}, "structure": {"cell": {"a": 6.821, "b": 11.833, "c": 6.811, "beta": 109.32}, "sites": [["Mg", "4a", 0, 0.0836, 0], ["Mg", "4a", 0.001, 0.2529, 0.5003], ["Zn", "4a", 0.0017, 0.4187, 0.0016], ["S", "4a", 0.3662, 0.4156, 0.1202], ["S", "4a", 0.3795, 0.2439, 0.6211], ["S", "4a", 0.3816, 0.0777, 0.1346]], "relaxed_in": "r²SCAN", "starting_structure": "a calculated one from the Alexandria database"}, "ground_state": {"method": "r²SCAN", "program": "dft", "energy_above_hull_meV_per_atom": 31, "magnetic_order": "none"}, "notes_on_the_results": {"notes": ["Of the 2.74 that the ions add to the mean permittivity, 0.43 comes from the vibration at 345 cm⁻¹ (kinetic energy 54% Mg and 46% S), 0.42 from that at 328 cm⁻¹ (63% Mg and 36% S) and 0.25 from that at 341 cm⁻¹ (54% Mg and 46% S). The lowest vibration that adds 0.1 or more is at 231 cm⁻¹ (42% S, 33% Zn and 25% Mg), and adds 0.10. The polar vibrations' mean frequency, weighted by what each adds and taken over inverse squares, is 308 cm⁻¹. That leaves out those under 159 cm⁻¹, which together add only 0.09.", "The lowest optical vibration's kinetic energy is 47% Zn, 36% S and 17% Mg, and the highest one's 51% S and 49% Mg."]}, "run_times": {"this_property": ["r²SCAN DFPT Γ-point phonons, permittivity and Born charges with their ground state (12 atoms, 36 k-points, 36-point k-mesh for the density and further k-points of its own for the field's response): 44 s on 16 vCPUs (AMD EPYC)."]}}